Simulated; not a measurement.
{"material": "amorphous SiO₂/largely crystalline HfO₂ with an oxide layer of 75% Y and 25% Gd", "family": "dipole layers between amorphous silica and largely crystalline hafnia", "design": {"dopant": "Y", "codopant": "Gd", "share": 25}, "added_cations_1e14_per_cm2": {"Gd": 1.81, "Y": 5.44}, "method": "Learned potentials made this structure. NEP89 quenched the two films, and PET-MAD relaxed them, and then, with every mass set to 25 u, melted the middle of the stack at 5000 K, held it at 3200 K for 4.5 ps, cooled it to 1400 K in 9 ps and then to 100 K, and relaxed it. r²SCAN in VASP at 420 eV (PAW, Γ point, dipole correction) then relaxed it for up to 12 steps, towards 0.12 eV/Å. Atoms tagged 0 stayed where the potentials put them, and those tagged 2 moved as one body. A threshold shift is the vacuum step of a blank, which is the same stack with a layer of HfO₂, less this stack's. The learned potential is poor for open 4f shells, so it melted Y in place of Gd, and only the DFT relaxation tells the two apart. There Gd is trivalent, with its 4f electrons held in the core, so their levels are left out of the gap. Our DFT code has no PAW file of Eu, Gd or Yb with 4f in the core, so VASP calculated these cells. The undoped ones are our DFT code's.", "check_against_measurements": "This method missed its check: for six elements, differences between mean shifts were 0.32 V off, where 0.25 was allowed and predicting no change gives 0.44. That supports a large change's direction, and not its size. The other quantities are unchecked. Measured with Gd alone, in other stacks: about −0.35 V from a cap of unknown dose, though +0.11 V without the gate's silicon overlayer (Caraveo-Frescas et al., Applied Physics Letters, 2012). Measured with Y alone, in other stacks: −0.14 V for 0.1 nm of its oxide, and −0.22 V for 0.7 nm (Zheng et al., IEEE Transactions on Electron Devices, 2022).", "limits": "There is no silicon channel, gate metal or fixed charge, and the layer was put at the interface by hand. The potentials have no explicit long-range electrostatics. PET-MAD's energies favour large dipoles more than r²SCAN's do, so it probably exaggerates differences between layers. The slab's free faces can set its gap. The melt's height is fixed by an assumed volume for each oxide, which the added thickness mostly repeats.", "note": "This is one small glass. Its step scatters from glass to glass by 0.6 to 1.2 V, depending on the layer, so only the mean of many is a prediction. A state's shares are of its weight inside VASP's PAW spheres, and another division would give other shares.", "zero_of_the_shifts": "The blank only adds HfO₂ to HfO₂, which should shift nothing, yet its vacuum step lies 0.26 ± 0.05 V from that of the stack with no layer, for an unknown cause. So the zero of these shifts is unsure by about that much, and those from the blank were mostly more negative than the measured ones.", "threshold_shift_of_all_cells_V": {"mean": -0.417, "standard_error": 0.066, "cells": 128, "mean_from_the_stack_with_no_layer": -0.152}, "r2SCAN": {"vacuum_step_hafnia_less_silica_eV": -0.627, "slab_gap_eV": 3.902, "highest_filled_state_shares": {"Si": 0.0, "O": 0.91, "Hf": 0.09, "Gd": 0.0, "Y": 0.0}, "lowest_empty_state_shares": {"Si": 0.0, "O": 0.15, "Hf": 0.83, "Gd": 0.0, "Y": 0.01}, "threshold_shift_V": -1.205, "largest_force_left_eV_per_angstrom": 0.257, "dopants": {"Gd": {"effective_coordination_number": 5.03, "oxygen_bond_angstrom": 2.273, "share_of_its_oxygens_on_Si": 1.0, "share_of_its_oxygens_on_Hf": 0.0}, "Y": {"effective_coordination_number": 5.18, "oxygen_bond_angstrom": 2.264, "share_of_its_oxygens_on_Si": 0.63, "share_of_its_oxygens_on_Hf": 0.5}}, "Si_O_Si_bridges": 34, "oxygens_on_one_Si": 27, "O_O_bonds": 0}, "structure_from_the_learned_potentials": {"cell_angstrom": [10.5, 10.5, 29.0], "elements": "Si O O O O Si O Si O O O O O O O O Si O O O O Si Si O Si Si Si Si O O O O O O O O O Si O O O Si Si O O O Si O Si Si Si Si O O Si O O O O O O O Si Si O O Si Si O Si O O Hf O O O Hf O O Hf O Hf Hf Hf O O O Hf Hf Hf O O O O O O O O O O O Hf O Hf Hf O O O Hf Hf O Hf O Hf O O O O O Hf Hf O O O O O Hf O O O O Hf Hf O Hf O O O O O O O Hf Hf O O O O O Gd Y Y Y O O O O O Y Y Y O O Gd", "tags": "11111001100110100000000001110111011111111100100110011011011010110000000121211111112121121212121212212222112111111121222221222111221221112222122211111111111111111111", "positions_angstrom": [[1.688, 9.41, 11.172], [5.999, 4.714, 11.725], [7.761, 9.636, 13.029], [0.406, 9.136, 12.026], [4.18, 0.201, 10.2], [8.188, 0.898, 6.668], [1.486, 5.811, 5.02], [3.7, 0.864, 11.635], [0.509, 5.551, 15.478], [5.612, 6.841, 7.016], [10.018, 4.666, 8.279], [6.945, 0.999, 14.85], [9.711, 4.926, 13.23], [2.063, 1.444, 7.64], [8.75, 9.058, 10.267], [3.98, 1.221, 5.691], [5.26, 0.381, 6.262], [0.76, 6.857, 7.335], [5.217, 0.581, 7.862], [10.128, 4.132, 5.772], [8.543, 2.496, 6.995], [6.962, 6.324, 7.815], [1.515, 7.2, 5.929], [6.756, 0.891, 5.856], [4.861, 9.972, 8.97], [2.667, 6.448, 10.684], [9.846, 2.88, 9.97], [2.029, 0.479, 16.88], [9.312, 0.175, 5.694], [0.23, 3.308, 11.183], [6.702, 7.2, 11.387], [2.371, 8.04, 10.62], [3.102, 7.544, 6.142], [8.815, 1.569, 13.084], [5.339, 6.261, 13.766], [2.761, 10.135, 12.172], [6.262, 9.42, 9.635], [3.724, 3.596, 15.208], [1.463, 10.424, 9.894], [10.354, 1.772, 8.953], [6.51, 5.61, 9.214], [5.004, 7.372, 14.927], [1.259, 4.335, 5.733], [4.125, 8.691, 8.277], [1.704, 5.735, 9.537], [7.865, 5.227, 6.949], [2.407, 1.551, 6.009], [5.305, 8.775, 14.156], [9.714, 5.895, 14.522], [0.943, 5.465, 8.156], [9.067, 4.085, 7.028], [7.817, 9.15, 9.012], [2.934, 0.171, 15.629], [0.387, 9.993, 7.559], [8.224, 0.402, 14.015], [1.948, 4.228, 17.713], [1.448, 0.438, 5.313], [8.327, 3.144, 10.186], [6.746, 3.899, 14.021], [7.754, 7.709, 8.247], [4.264, 4.762, 18.753], [8.077, 10.421, 8.014], [5.872, 6.001, 10.666], [5.543, 4.722, 13.329], [0.643, 8.482, 5.376], [5.111, 9.277, 5.937], [0.287, 9.986, 5.935], [4.492, 8.036, 6.82], [2.027, 2.975, 5.276], [0.948, 0.635, 8.56], [1.867, 4.512, 7.236], [5.033, 0.701, 12.564], [8.441, 9.652, 22.442], [9.275, 2.667, 15.982], [4.56, 9.646, 23.928], [8.367, 2.77, 20.301], [4.343, 0.909, 19.758], [0.981, 1.758, 16.855], [7.481, 7.722, 18.565], [8.089, 6.167, 17.334], [9.643, 0.656, 18.846], [9.494, 7.92, 19.609], [0.606, 0.891, 23.539], [6.147, 8.06, 19.98], [7.326, 0.904, 22.159], [8.313, 9.477, 20.338], [2.861, 0.677, 18.287], [5.858, 0.898, 23.552], [9.577, 0.835, 16.799], [3.198, 6.137, 22.448], [3.166, 9.752, 20.393], [1.751, 9.639, 23.966], [5.876, 2.247, 19.563], [4.56, 6.14, 23.93], [4.17, 4.862, 16.045], [1.752, 6.136, 23.967], [3.486, 7.406, 15.547], [7.005, 6.152, 23.98], [1.755, 2.637, 23.966], [0.764, 5.708, 19.806], [4.61, 4.396, 21.965], [0.608, 7.889, 23.543], [4.606, 0.894, 21.967], [0.607, 4.389, 23.542], [5.883, 4.358, 19.739], [2.302, 5.727, 12.047], [4.563, 2.648, 23.922], [2.12, 3.366, 14.952], [2.321, 4.378, 19.626], [0.539, 3.787, 16.493], [3.225, 2.548, 20.355], [7.662, 0.962, 19.497], [8.748, 6.146, 20.3], [4.118, 6.38, 17.336], [9.853, 0.903, 21.955], [5.94, 10.177, 19.658], [9.858, 7.897, 21.96], [4.61, 7.888, 21.97], [9.81, 9.652, 23.913], [5.857, 4.399, 23.554], [8.443, 6.152, 22.448], [6.13, 6.147, 20.438], [7.328, 7.9, 22.162], [7.006, 2.65, 23.974], [7.003, 9.65, 23.972], [0.832, 9.847, 16.943], [9.76, 4.38, 19.796], [9.782, 7.395, 17.623], [2.079, 0.889, 22.151], [9.812, 6.147, 23.921], [0.718, 2.994, 19.855], [8.441, 2.653, 22.444], [3.196, 9.64, 22.449], [9.536, 4.646, 17.786], [2.506, 7.883, 19.686], [6.88, 4.629, 17.976], [9.855, 4.4, 21.959], [2.084, 7.887, 22.158], [7.328, 4.406, 22.164], [2.08, 4.388, 22.153], [4.514, 7.832, 18.852], [9.814, 2.648, 23.915], [5.859, 7.896, 23.557], [3.196, 2.64, 22.444], [2.276, 7.164, 17.828], [3.109, 6.159, 20.449], [5.857, 7.025, 16.308], [9.239, 10.298, 15.133], [0.743, 8.901, 19.739], [9.153, 8.15, 12.197], [1.853, 3.772, 12.649], [7.01, 2.93, 16.131], [0.977, 7.782, 16.151], [2.988, 2.262, 11.615], [8.358, 5.736, 15.427], [9.974, 7.452, 14.197], [4.139, 3.925, 13.597], [4.294, 6.334, 10.412], [0.96, 0.777, 19.97], [4.833, 0.41, 14.741], [8.298, 3.467, 12.413], [4.721, 2.41, 15.704], [7.595, 1.235, 17.525], [5.923, 9.144, 12.03]]}, "structure_after_r2SCAN": {"cell_angstrom": [10.5, 10.5, 29.0], "elements": "Si O O O O Si O Si O O O O O O O O Si O O O O Si Si O Si Si Si Si O O O O O O O O O Si O O O Si Si O O O Si O Si Si Si Si O O Si O O O O O O O Si Si O O Si Si O Si O O Hf O O O Hf O O Hf O Hf Hf Hf O O O Hf Hf Hf O O O O O O O O O O O Hf O Hf Hf O O O Hf Hf O Hf O Hf O O O O O Hf Hf O O O O O Hf O O O O Hf Hf O Hf O O O O O O O Hf Hf O O O O O Gd Y Y Y O O O O O Y Y Y O O Gd", "tags": "11111001100110100000000001110111011111111100100110011011011010110000000121211111112121121212121212212222112111111121222221222111221221112222122211111111111111111111", "positions_angstrom": [[1.599, 9.294, 11.142], [5.905, 4.684, 11.659], [7.456, 9.634, 12.935], [0.366, 8.696, 11.906], [4.151, 0.085, 10.26], [8.188, 0.898, 6.668], [1.486, 5.811, 5.02], [3.514, 0.865, 11.604], [0.031, 5.199, 14.931], [5.612, 6.841, 7.016], [10.018, 4.666, 8.279], [6.732, 1.035, 14.722], [8.821, 5.605, 12.859], [2.063, 1.444, 7.64], [8.774, 9.079, 10.243], [3.98, 1.221, 5.691], [5.26, 0.381, 6.262], [0.76, 6.857, 7.335], [5.217, 0.581, 7.862], [10.128, 4.132, 5.772], [8.543, 2.496, 6.995], [6.962, 6.324, 7.815], [1.515, 7.2, 5.929], [6.756, 0.891, 5.856], [4.861, 9.972, 8.97], [2.671, 6.44, 10.662], [9.771, 2.865, 10.022], [1.788, 0.473, 16.753], [9.312, 0.175, 5.694], [0.007, 3.422, 11.294], [6.561, 7.218, 11.305], [2.556, 8.061, 10.632], [3.102, 7.544, 6.142], [8.51, 1.62, 12.844], [5.03, 6.21, 13.606], [2.506, 10.2, 12.153], [6.263, 9.43, 9.606], [3.607, 3.503, 15.118], [1.391, 10.324, 9.865], [10.427, 1.816, 9.033], [6.523, 5.572, 9.19], [4.445, 7.276, 14.726], [1.259, 4.335, 5.733], [4.125, 8.691, 8.277], [1.656, 5.768, 9.546], [7.865, 5.227, 6.949], [2.407, 1.551, 6.009], [4.729, 8.684, 13.959], [9.212, 6.006, 14.388], [0.943, 5.465, 8.156], [9.067, 4.085, 7.028], [7.815, 9.153, 9.015], [2.712, 0.024, 15.554], [0.387, 9.993, 7.559], [7.968, 0.46, 13.824], [1.845, 4.589, 17.405], [1.448, 0.438, 5.313], [8.238, 3.124, 10.059], [6.584, 3.903, 13.964], [7.754, 7.709, 8.247], [4.088, 4.688, 18.584], [8.077, 10.421, 8.014], [5.813, 5.973, 10.6], [5.369, 4.681, 13.252], [0.643, 8.482, 5.376], [5.111, 9.277, 5.937], [0.287, 9.986, 5.935], [4.492, 8.036, 6.82], [2.027, 2.975, 5.276], [0.948, 0.635, 8.56], [1.867, 4.512, 7.236], [4.775, 0.738, 12.616], [8.243, 9.595, 22.24], [9.056, 2.726, 15.879], [4.362, 9.588, 23.726], [8.204, 2.712, 20.134], [4.147, 0.856, 19.6], [0.796, 1.8, 16.672], [7.234, 7.692, 18.449], [7.967, 6.108, 17.368], [9.414, 0.686, 18.659], [9.261, 7.943, 19.472], [0.409, 0.834, 23.337], [5.791, 7.967, 19.767], [7.128, 0.846, 21.957], [8.161, 9.515, 20.17], [2.602, 0.673, 18.166], [5.66, 0.841, 23.351], [9.337, 0.885, 16.621], [3.0, 6.079, 22.246], [3.004, 9.668, 20.203], [1.554, 9.581, 23.765], [5.684, 2.183, 19.45], [4.363, 6.083, 23.728], [4.218, 4.75, 15.879], [1.555, 6.079, 23.765], [2.883, 7.086, 15.222], [6.808, 6.095, 23.779], [1.558, 2.58, 23.764], [0.592, 5.626, 19.685], [4.413, 4.339, 21.763], [0.411, 7.832, 23.342], [4.409, 0.836, 21.765], [0.41, 4.332, 23.34], [5.671, 4.299, 19.621], [2.308, 5.712, 12.022], [4.366, 2.591, 23.72], [2.004, 3.352, 14.858], [2.141, 4.347, 19.392], [0.362, 3.803, 16.323], [3.028, 2.512, 20.172], [7.451, 0.915, 19.325], [8.56, 6.093, 20.05], [3.658, 6.234, 17.144], [9.656, 0.846, 21.753], [5.726, 10.105, 19.468], [9.66, 7.84, 21.758], [4.413, 7.831, 21.768], [9.613, 9.595, 23.711], [5.659, 4.341, 23.353], [8.246, 6.095, 22.246], [5.941, 6.088, 20.3], [7.131, 7.843, 21.96], [6.809, 2.592, 23.773], [6.805, 9.592, 23.77], [0.538, 9.902, 16.829], [9.585, 4.321, 19.631], [9.585, 7.39, 17.527], [1.882, 0.831, 21.949], [9.614, 6.089, 23.719], [0.563, 2.976, 19.451], [8.244, 2.596, 22.242], [2.999, 9.582, 22.248], [9.452, 4.668, 17.631], [2.246, 7.834, 19.535], [6.769, 4.527, 17.93], [9.657, 4.343, 21.757], [1.886, 7.83, 21.956], [7.13, 4.348, 21.962], [1.882, 4.331, 21.951], [4.216, 7.674, 18.661], [9.616, 2.591, 23.713], [5.662, 7.839, 23.355], [2.998, 2.583, 22.242], [1.96, 7.278, 17.67], [2.905, 6.099, 20.255], [5.21, 7.144, 16.16], [9.063, 10.425, 14.908], [0.513, 8.903, 19.611], [8.893, 8.007, 12.161], [1.832, 3.754, 12.58], [6.761, 2.97, 16.053], [0.72, 7.888, 15.954], [2.83, 2.266, 11.391], [7.979, 5.799, 15.44], [9.662, 7.564, 14.36], [4.026, 3.772, 13.485], [4.247, 6.225, 10.279], [0.726, 0.731, 19.775], [4.673, 0.285, 14.762], [8.05, 3.58, 12.254], [4.491, 2.276, 15.685], [7.361, 1.203, 17.358], [5.591, 9.121, 11.948]]}, "run_times": ["melt and quench of 2 cells with the learned potential PET-MAD, 64 runs (164 atoms): 2,762 to 4,802 s each on 4 vCPUs (AMD EPYC, Intel Xeon).", "r²SCAN relaxation in VASP, 128 runs (164 atoms): 996 to 7,577 s each on 16 vCPUs (AMD EPYC, Intel Xeon).", "HSE06 single point in VASP, 4 runs (164 atoms): 1,537 to 2,194 s each on 16 vCPUs (AMD EPYC, Intel Xeon)."]}